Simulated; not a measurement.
{"step": "SiHN(C(CH3)(NCH3))(CH3)* → Me-amd* + SiH*", "abbreviations": {"Me-amd": "N,N'-dimethylacetamidinate, C4H9N2"}, "face": "Rh(111)", "about": "Part of a network of reactions for the thermal atomic layer deposition of Rh on itself. The slab was cut from the crystal at rev-vdW-DF2's lattice (a = 3.811 Å), and is 6.6 Å thick, with its lowest 50% of atoms held. In rev-vdW-DF2's tests of this slab with Cl, CO and an adatom, a finer k-mesh than the energies' moved an energy of adsorption by up to 0.01 eV (0.6%), a wider cell (where the site was the same) by 0.04 eV (2.1%), and more held layers by 0.06 eV (3.0%), where the percentages are of those energies' mean size. The clean slab has no moment in rev-vdW-DF2, but r²SCAN+rVV10 has a magnetic state that is 3 meV an atom lower, which isn't used.", "method": "Plane-wave PAW DFT in our DFT code. rev-vdW-DF2 made the structures and vibrations, from starts that learned potentials proposed, and r²SCAN+rVV10, optB88-vdW and RPBE are single points on those structures. optB88-vdW is close kin to rev-vdW-DF2, so their agreement shows little, and RPBE has no dispersion, so it binds large fragments too weakly. A star marks what is adsorbed. Each fragment is alone in its cell on a clean face, where a film that grows is crowded and rough. Energies are electronic, with no zero-point energy unless they say so. The slab is Rh64, with its lowest 32 atoms held, in a cell of 1.01 nm² by 25 Å, with a dipole correction. Its k-mesh is 2×2 shifted for structures and 3×3 shifted for energies, which are extrapolated from a Gaussian smearing of 0.2 eV. Each energy had a search for lower electronic states. rev-vdW-DF2's also tested for a magnet, and the other methods have spin only where it found one. Wavenumbers are with the slab held still, so by the reduced mass the stretch of a bond to one of its atoms is too low, by up to about half where that atom is much the lighter. Reactants and products are each at their lowest found, and apart, from runs that aren't among those timed here. Atoms count as bonded within 1.22 times the sum of their covalent radii plus 0.1 Å, and hollows of different stacking aren't told apart.", "search": "The learned potential PET-MAD began 18 scans and 40 guesses with the bonds half made, and refined the lowest, which it also tried at 24 other places. Another learned potential climbed from 32 copies of the lowest tops. DFT tried 2 of the lowest paths, and a lower one may exist. Moves between sites and conformers are taken to be faster than the step. One calculator jumped between all these structures, which is the likely cause of any warning on its trajectory's energy.", "known_errors": ["Against 15 barriers of small molecules on Ru, Rh, Ir and NiAl, derived from measurements (three are those of functionals that match molecular beams, one of them RPBE), the mean absolute error was 0.41 eV (46% of the mean size) in rev-vdW-DF2, 0.50 (55%) in r²SCAN+rVV10, 0.35 (39%) in optB88-vdW and 0.16 (18%) in RPBE. On average rev-vdW-DF2 put the 7 from the gas 0.56 eV (77%) too low, the 5 splittings on the surface 0.29 eV (31%) too low and the 3 recombinations 0.28 eV (22%) too high. In rev-vdW-DF2, 29 differences between them of over 0.2 eV (0.87 on average) were 58% off, and 86% had the right sign. So rev-vdW-DF2 missed our pass mark (0.2 eV and 25%, with differences under 50% off and 85% right in sign). RPBE met it. Trends between faces are barely tested. No measured case had a halogen, a precursor or a large ligand, or was on Mo or a silicide.", "A random 162 steps were searched again on PET-MAD alone, about three times as hard and from another seed. In rev-vdW-DF2 its top was over 0.1 eV lower (about 14% of a typical barrier) in 24, and that much higher in 11. Only 10 of the lower ones were converged saddles that lead to the products, and those were at most 0.5 eV lower.", "As a test of the program alone, VASP made r²SCAN+rVV10 single points on the same structures for 1099 steps of smaller fragments without spin. Its barriers differed from our DFT code's by a mean 0.004 eV (0.6% of their mean size), and by at most 0.03."], "outcome": "The top is a saddle that was converged on DFT's forces, with a negative curvature along its mode. DFT relaxations from its two sides gave the structures before and after it. Those could stop at 0.05 eV/Å, so either may be a shelf and no true minimum.", "top_above_the_reactants_eV": {"rev-vdW-DF2": 0.23, "r²SCAN+rVV10": 0.27, "optB88-vdW": 0.23, "RPBE": 0.21, "range": "0.06 eV, 26% of their mean size (0.04 eV without RPBE)"}, "reaction_energy_eV": {"rev-vdW-DF2": -0.1, "r²SCAN+rVV10": -0.12, "optB88-vdW": -0.1, "RPBE": -0.24, "range": "0.14 eV, 100% of their mean size (0.02 eV without RPBE)", "signs": "agree"}, "rates": {"about": "By transition-state theory, at kT/h over the highest in free energy of the top and the two sides, with no tunnelling, diffusion or count of equivalent paths. Where two fragments meet, a constant is per site, and is to be multiplied by both coverages. The adsorbate's atoms vibrate harmonically on a rigid slab, with imaginary modes and those under 50 cm⁻¹ raised to that, which understates the entropy of what is loosely bound.", "°C": [200, 300, 400], "forward": {"rev-vdW-DF2_zero_point_change_to_the_top_eV": -0.03, "rev-vdW-DF2_prefactor_over_the_top_at_300_°C_per_s": "8.2e+12", "log10_rate_constant_per_s": {"rev-vdW-DF2": [10.8, 11.2, 11.5], "r²SCAN+rVV10": [10.4, 10.9, 11.2], "optB88-vdW": [10.8, 11.2, 11.5], "RPBE": [11.0, 11.4, 11.6], "range": [0.6, 0.5, 0.4], "range_without_RPBE": [0.4, 0.3, 0.3]}}, "backward": {"rev-vdW-DF2_zero_point_change_to_the_top_eV": 0.01, "rev-vdW-DF2_prefactor_over_the_top_at_300_°C_per_s": "1.6e+12", "log10_rate_constant_per_s": {"rev-vdW-DF2": [8.6, 9.2, 9.7], "r²SCAN+rVV10": [8.0, 8.7, 9.2], "optB88-vdW": [8.6, 9.3, 9.7], "RPBE": [7.4, 8.2, 8.8], "range": [1.2, 1.1, 0.9], "range_without_RPBE": [0.6, 0.6, 0.5]}}}, "in_rev-vdW-DF2": {"apart": {"SiHN(C(CH3)(NCH3))(CH3)*": "N to 1 Rh (×2); Si to 3 Rh", "Me-amd*": "N to 1 Rh (×2)", "SiH*": "Si to 3 Rh"}, "along_the_path": {"before": {"eV_against_the_top_on_the_structures_mesh": -0.21, "parting_N11–Si16_Å": 1.93, "bonded": "N to 1 Rh (×2); Si to 3 Rh"}, "top": {"eV_against_the_top_on_the_structures_mesh": 0.0, "parting_N11–Si16_Å": 2.35, "bonded": "N to 1 Rh (×2); Si to 3 Rh"}, "after": {"eV_against_the_top_on_the_structures_mesh": -0.29, "parting_N11–Si16_Å": 3.38, "bonded": "N to 1 Rh (×2); Si to 3 Rh"}}, "at_the_top": {"bonds_to_the_slab_Å": {"N5–Rh(s)": [2.07], "N11–Rh(s)": [2.12], "Si16–Rh(s)": [2.25, 2.26, 2.63]}, "own_bonds_Å": {"C1–N5": 1.47, "N5–C6": 1.32, "C6–C7": 1.51, "C6–N11": 1.38, "N11–C12": 1.47, "N11–Si16": 2.35, "Si16–H17": 1.51}, "bader_charge_e": 0.63, "bader_charges_e": {"C1": 0.32, "N5": -1.07, "C6": 0.99, "C7": 0.02, "N11": -1.07, "C12": 0.3, "Si16": 1.58}, "work_function_eV": {"clean": 5.43, "with_it": 3.92}, "d_band_centre_of_the_bonded_atoms_when_clean_eV": -1.77, "largest_move_of_a_slab_atom_Å": 0.13, "wavenumbers_cm-1": "193i 45 79 94 107 139 172 213 242 248 271 276 309 373 388 440 464 512 545 606 633 798 946 1000 1009 1069 1079 1091 1113 1122 1293 1350 1368 1388 1402 1410 1420 1422 1440 1456 1519 2046 2884 2889 2941 2947 2953 2969 2983 3008 3091", "structure_Å": "C1 0.00 0.00 2.92; H2 0.70 0.54 2.27; H3 -0.80 0.70 3.21; H4 0.56 -0.32 3.82; N5 -0.53 -1.15 2.18; C6 -1.11 -2.13 2.84; C7 -1.39 -2.03 4.32; H8 -0.81 -2.77 4.88; H9 -1.16 -1.04 4.72; H10 -2.45 -2.23 4.51; N11 -1.45 -3.30 2.21; C12 -2.35 -4.21 2.95; H13 -1.93 -4.49 3.93; H14 -3.35 -3.78 3.07; H15 -2.45 -5.14 2.36; Si16 0.47 -4.56 1.74; H17 0.69 -4.70 3.22; Rh(s) -0.46 -0.95 0.13; Rh(s) -1.79 -3.28 0.12; Rh(s) -0.50 -5.68 0.03; Rh(s) 2.25 -5.62 0.10; Rh(s) 0.96 -3.22 0.00"}}, "run_times": ["a search for a fragment's poses with the learned potential PET-MAD (81 atoms): 554 s on 16 vCPUs (Intel Xeon).", "a search for a step's saddles with the learned potential PET-MAD (81 atoms): 770 s on 16 vCPUs (Intel Xeon).", "rev-vdW-DF2 search for a saddle and its ends in our DFT code, with the learned potential PET-MAD choosing the steps (81 atoms): 963 s on 16 vCPUs (AMD EPYC).", "rev-vdW-DF2 relaxation of a slab in our DFT code (64 atoms): 27 s on 16 vCPUs (AMD EPYC).", "rev-vdW-DF2 single point on a slab in our DFT code, with a search for lower electronic states, 3 runs (64 to 81 atoms): 18 to 326 s each on 16 vCPUs (AMD EPYC).", "r²SCAN+rVV10 single point on a slab in our DFT code, with a search for lower electronic states, 2 runs (64 to 81 atoms): 101 to 156 s each on 16 vCPUs (AMD EPYC).", "optB88-vdW single point on a slab in our DFT code, with a search for lower electronic states, 2 runs (64 to 81 atoms): 40 to 251 s each on 16 vCPUs (AMD EPYC, Intel Xeon).", "RPBE single point on a slab in our DFT code, with a search for lower electronic states, 2 runs (64 to 81 atoms): 29 to 71 s each on 16 vCPUs (AMD EPYC, Intel Xeon).", "searches for saddles and their ends with a learned potential, and not DFT (81 atoms): 11 s on one shared H100.", "rev-vdW-DF2 force constants of an adsorbate by finite differences in our DFT code, 3 runs (81 atoms): 555 to 994 s each on 16 vCPUs (AMD EPYC, Intel Xeon)."]}